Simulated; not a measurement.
{"formula": "LaC2", "space_group": "I4/mmm", "property": "relaxed structure and ground state", "method": {"name": "AM05", "program": "VASP 6.6.1", "in_general": "The crystal is relaxed with density functional theory in VASP, a plane-wave PAW code, using AM05, a GGA functional, with spin. DFT starts from a learned potential's guess (PET-MAD or PET-OMat) where that lies near the starting structure, and from the starting structure too where the guess goes far. A few collinear magnetic orders are tried wherever a moment survives, and the relaxation keeps the starting symmetry unless such an order lowers it. All this is at 0 K, for perfectly ordered crystals, without zero-point energy, spin–orbit coupling, a Hubbard U or long-range dispersion forces. VASP gives the energies, forces and stresses, and our own optimiser moves the atoms and the cell, with the stress corrected for the finite cutoff."}, "structure": {"cell": {"a": 3.896, "c": 6.531}, "sites": [["La", "2a", 0, 0, 0], ["C", "4e", 0, 0, 0.4008]], "relaxed_in": "AM05", "starting_structure": "a measured one from the Crystallography Open Database", "before_relaxation": {"space_group": "I4/mmm", "cell": {"a": 3.934, "c": 6.572}, "sites": [["La", "2a", 0, 0, 0], ["C", "4e", 0, 0, 0.403]]}}, "values": {"volume_Å3_per_atom": 16.52, "density_g_per_cm3": 5.46, "band_gap_eV": 0.0, "magnetic_order": "none"}, "measured": ["Measured at an unlisted temperature: a = 3.934 Å and c = 6.572 Å (Atoji et al., Journal of the American Chemical Society 80, 1804, 1958; COD 4124622). The relaxed volume is 2.5% smaller. In the measured cell, the relaxed fractional coordinates put every atom within 0.02 Å of its measured place."], "notes_on_the_results": {"notes": ["Relaxed LaC₂: space group I4/mmm, 3 atoms in the primitive cell, 16.52 Å³ per atom, 5.46 g/cm³", "Neighbours: La has 10 C (2 at 2.62 and 8 at 2.83 Å) and 4 La at 3.90 Å. C has 1 C at 1.30 Å and 5 La (1 at 2.62 and 4 at 2.83 Å).", "Elemental C couldn't be calculated in AM05, so there is no formation energy.", "Magnetism: no moments. No lower state came from starting with parallel spins.", "Band gap (AM05): none, so it is a metal. The density of states at the Fermi level, averaged over about 0.1 eV, is 0.34 per eV per atom."]}, "run_times": {"this_calculation": ["VASP, AM05 single point, 3 runs (3 atoms, light settings): from 13 s (5×5×5 k-mesh, spin-polarised) to 17 s (8×8×8 k-mesh, spin-polarised) on 16 vCPUs, summing to 44 s.", "The learned potential PET-OMat, finite-difference Hessian to precondition DFT's relaxation, 2 runs (3 atoms): 8 to 11 s each on 4 vCPUs (Intel Xeon).", "VASP, AM05 relaxation, 2 runs (3 atoms): 42 s (432 k-points, 4 steps) and 78 s (2,304 k-points, 3 steps) on 16 vCPUs (AMD EPYC).", "VASP, AM05 single point with band energies (3 atoms, 864 k-points, bands at 187 k-points): 21 s on 16 vCPUs (AMD EPYC).", "Together these used 51 vCPU-minutes."]}}